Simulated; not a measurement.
{"formula": "NbSeS", "space_group": "R3m", "property": "relaxed structure and formation energy", "method": {"name": "r²SCAN+rVV10", "program": "dft", "known_error": "On layered crystals in our tests, it missed measured formation enthalpies by 0.08 eV per atom and volumes by 1.9% on average. Its competing phases and elements may have used any of our builds. Put on one zero, their energies agreed within 0.13 meV per atom in nine of ten, but about one magnetic run in fifty ended in another state."}, "notes": ["A learned potential took the relaxation's first steps, and DFT finished it. No distortion of lower symmetry was looked for, except any that an order of spins or orbitals brings, so the crystal may be unstable against one.", "The hull is built from a list of measured and predicted phases of these elements, in the same method. Most of those were relaxed by a learned potential and then loosely by DFT, which in a few left the potential's cell as it was.", "In our tests the cohesive energies of 22 transition metals missed by 0.4 eV per atom on average, and a compound carries its elements' errors in proportion.", "The formation energy is relative to bcc Nb, trigonal Se and orthorhombic S₈.", "Its gap is called direct or indirect in the zone of the magnetic cell, which is 4 times as large as the crystal's primitive cell and folds its bands.", "r²SCAN+rVV10 can choose the wrong magnetic order, or give one to a crystal that really has none."], "caution": "Some of these results are doubtful; see the notes after them.", "structure": {"cell": {"a": 3.403, "c": 18.952}, "sites": [["Nb", "3a", 0, 0, 0], ["Se", "3a", 0, 0, 0.2428], ["S", "3a", 0, 0, 0.413]], "relaxed_in": "r²SCAN+rVV10", "before_relaxation": {"source": "a calculated one from the Open Quantum Materials Database", "space_group": "R3m", "cell": {"a": 3.407, "c": 19.264}, "sites": [["Nb", "3a", 0, 0, 0], ["Se", "3a", 0, 0, 0.243], ["S", "3a", 0, 0, 0.4122]]}}, "values": {"formation_energy_eV_per_atom": -1.115, "energy_above_hull_meV_per_atom": 13, "cohesive_energy_eV_per_atom": 5.3, "band_gap_eV": 0.23, "gap_is_direct": false, "least_direct_gap_eV": 0.33, "density_g_per_cm3": 5.34, "volume_Å3_per_atom": 21.12, "magnetic_order": "antiferromagnetic", "kind_of_order_is_decided_in_this_method": true, "net_moment_μB_per_formula_unit": 0.0, "dimensions_of_bonding": 2, "is_polar": true, "nearest_neighbours_Å": {"Nb–S": 2.48, "Nb–Se": 2.61}, "neighbours": {"Nb": "3 S at 2.48 Å, 3 Se at 2.61 Å and 6 Nb at 3.40 Å [NbS₃Se₃ trigonal prism]", "Se": "3 Nb at 2.61 Å", "S": "3 Nb at 2.48 Å"}, "lowest_mixture_of_other_formulas": [{"formula": "Nb3S5", "space_group": "P1", "share_of_atoms": 0.533, "formation_energy_eV_per_atom": -1.335, "structure_is_from": "the Materials Project"}, {"formula": "NbSe3", "space_group": "P2_1/m", "share_of_atoms": 0.267, "formation_energy_eV_per_atom": -0.801, "structure_is_from": "the Materials Project"}, {"formula": "NbSe2", "space_group": "P6_3/mmc", "share_of_atoms": 0.2, "formation_energy_eV_per_atom": -1.009, "structure_is_from": "the Materials Project"}], "energy_above_that_mixture_meV_per_atom": 13}, "notes_on_the_results": {"notes": ["Through its 3 Se and 3 S, Nb shares edges with 6 Nb.", "The strongest bonds, judged by their lengths, form layers, and the shortest contact between those is Se–S at 3.66 Å.", "Another structure of this formula, one from the Materials Project in space group P-3m1, lies 1 meV per atom below the crystal, which counts as a tie, and has nearly the same volume.", "In its magnetic order, a distortion shifts atoms by up to 0.01 Å, which is averaged out in the structure that is given.", "Calculated moments can open a gap as narrow as this crystal's in one that is really a metal, as r²SCAN's do in TaSe₂, though a real gap may also be wider."]}, "run_times": {"relaxation_and_ground_state": ["The learned potential PET-MAD, first guess at the structure, which DFT may not use (3 atoms): 14 s on 4 vCPUs (AMD EPYC).", "r²SCAN+rVV10 single point, 6 runs: from 4 s (3 atoms, 864 k-points, light settings) to 10 s (3 atoms, 1,024 k-points, spin-polarised, light settings) on 4 vCPUs (AMD EPYC), summing to 51 s.", "r²SCAN+rVV10 single point, 8 runs (spin-polarised, light settings): from 9 s (12 atoms, 256 k-points) to 38 s (12 atoms, 400 k-points) on 16 vCPUs (AMD EPYC), summing to 2.3 min.", "r²SCAN+rVV10 relaxation (3 atoms, 578 k-points, spin-polarised, 7 steps): 23 s on 4 vCPUs (AMD EPYC).", "r²SCAN+rVV10 relaxation, 4 runs (spin-polarised): from 19 s (12 atoms, 80 k-points, 6 steps) to 72 s (12 atoms, 1,200 k-points, 2 steps) on 16 vCPUs (AMD EPYC), summing to 2.6 min.", "r²SCAN+rVV10 single point with band energies, 3 runs (12 atoms, 1,200 k-points, spin-polarised): from 64 s (bands at 36 k-points) to 86 s (bands at 170 k-points) on 16 vCPUs (AMD EPYC), summing to 3.6 min.", "Together these used 2.4 vCPU-hours."]}}